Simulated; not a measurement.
{"property": "formation energy and charge levels of a defect in a 2D semiconductor or insulator", "host": "monolayer SnSe (puckered)", "formula": "SnSe", "defect": "a vacancy on a site of Se beside a vacancy on a site of Se in the same plane of atoms", "symbol": "v_Se–v_Se", "series": ["Atoms on a site of Se, beside a vacancy on a site of Se in the same plane of atoms, in monolayer SnSe, with what is put in changing", "Monolayers with a vacancy on the site of an anion beside a vacancy on the site of an anion in the same plane of atoms, with the host changing"], "method": "Plane-wave PAW DFT in our DFT code, on a free-standing monolayer that repeats only in its plane, with no symmetry and no vibrations. r²SCAN+rVV10 made 92 rough relaxations in a cell of 48 sites at one k-point, from different sites, remade bonds, random moves and net spins, and from the lowest neutral shapes among 120 relaxations in the learned potential PET-MAD and in another. r²SCAN+rVV10 relaxed the lowest few at each charge in the main cell of 100 sites at Γ, and HSE06, which has no dispersion here, relaxed the lowest few of those, and each charge's shape at the next. r²SCAN+rVV10 also tried HSE06's lowest. rev-vdW-DF2 relaxed only r²SCAN+rVV10's lowest, or failing that HSE06's. Each of these three functionals has its own lattice, which is held. Forces were brought under 0.025 eV/Å. The charges from −2 to +2 were tried. The screened hybrid is a single point on HSE06's structure. It is r²SCAN with a share of exact exchange that follows the sheet's calculated screening, from 7% at short range to 100% at long range. Spin–orbit coupling is only in the values that name it, which are single points with any moment along the normal. Each listed charge's lowest state in the main cell was tested by our DFT code's search for lower electronic states. A charged cell is corrected to a lone defect by our own form of the dielectric-slab correction (after Komsa and others, Phys. Rev. X 4, 031044), with r²SCAN+rVV10's static polarisabilities and the far atoms' potentials.", "lab_check_and_known_error": "This kind missed its lab check for levels, sites and ionisation energies, and passed it for the type of doping. The levels were measured by tunnelling in Mo and W dichalcogenides on substrates, while these sheets are free, and are themselves uncertain by 0.1 to 0.35 eV. With spin–orbit shifts added, HSE06's one-electron levels missed 21 measured depths by 0.30 eV on average (14% of the gap, against a mark of 10%), mostly by being shallower, and ordered 87% of clearly different pairs rightly. Its charge transition levels missed 12 by 0.29 eV (15%), the screened hybrid's by 0.27 (14%), and both ordered only 55% rightly. HSE06 had the measured type of doping in 24 of 26 cases, and the site, shape or spin in 10 of 14, some of them measured on thicker crystals, and two hosts' ionisation energies missed by 3% on average. Before doubtful measurements were set aside those were 25 of 29, 10 of 15 and, for three hosts, 6%. No formation energy was checked against a measurement. In r²SCAN+rVV10, and mostly in Mo and W dichalcogenides, a cell about twice as large moved formation energies and levels by 0.02 eV on average (under 1% of the mean energy or gap), though a shallow carrier's can move by 0.2. In that functional VASP repeated 49 formation energies to 0.02 eV on average (0.7% of their mean size), and 99 levels to under 0.01 eV (0.3% of the gap). In 59 cases from across this kind, a search with three times the starts found an HSE06 state that was over 0.1 eV lower (4% of a typical gap) at 10 of 195 charges, by up to 0.85 eV, though at none in a Mo or W dichalcogenide.", "definitions": "A defect counts as named while its guests stay near their sites and no other atom leaves its own by most of a bond. Other defects of the same atoms, such as swaps, weren't searched in full. Charge transition levels are thermodynamic, between the lowest shapes and spins found at each charge, and include the weakly screened energy of charging a sheet in vacuum. Of the band gaps, only the screened hybrid's and G₀W₀'s have that energy too, so a level just beyond another method's edge (a negative depth) can be inside a free sheet's gap. The screened hybrid's depths can be a few tenths of an eV too large, as its gap is mostly wider than G₀W₀'s and lacks spin–orbit coupling. A substrate or a dielectric would narrow the gap, and make donors and acceptors shallower. A carrier spreads over the cell if its mean weight on the outer half of the atoms is over 60% of that on all. A charge that is only such a carrier isn't counted, and a method that doesn't hold a charge has no value for its levels. A defect that is positive at mid-gap acts as a donor, and one that is negative as an acceptor, while a neutral one may still be a deep trap. There two charges are given where a level lies within 0.1 eV, and a neutral defect's spread carrier counts as given up. The screening length is 2π times the in-plane polarisability. One-electron levels are Kohn–Sham eigenvalues above that method's valence band, aligned by the far atoms with no charge correction. They're among the ten bands on either side of the last filled one, less those that spread over the cell. Without spin or spin–orbit coupling each holds two electrons. HSE06's solid reservoirs have r²SCAN+rVV10's cells, which are scaled to its own minimum unless they hold layers, chains or molecules. In a limit that is rich in one of the host's elements, the monolayer sets the other's, and no further compound is considered. A method in which the monolayer is unstable against its elements has no such limits. Heights count from the bent sheet, and nearest atoms are in Å from the defect's middle, with z along the normal. Moments are Hirshfeld's. A small v is a vacancy.", "notes": ["v_Se–v_Se(+2) fits the model of its charge poorly, so its correction is less sure.", "v_Se–v_Se(-2) fits the model of its charge poorly, so its correction is less sure.", "In HSE06 and the screened hybrid the charge +1 is stable over less than 0.15 eV, which is within the method's error."], "host_values": {"lattice_constants_Å": {"HSE06": [4.196, 4.51], "r²SCAN+rVV10": [4.168, 4.492], "rev-vdW-DF2": [4.267, 4.393]}, "bonds_in_HSE06_Å": {"Sn–Se": [2.69, 2.82]}, "band_gap_eV": {"HSE06": 1.6, "screened hybrid": 2.19, "r²SCAN+rVV10": 1.39, "rev-vdW-DF2": 1.01, "r²SCAN+rVV10 with spin–orbit coupling": 1.3, "G₀W₀ from r²SCAN, on HSE06's structure": 2.22}, "valence_band_from_the_vacuum_eV": {"HSE06": -4.77, "screened hybrid": -5.08, "r²SCAN+rVV10": -4.65, "rev-vdW-DF2": -4.53, "r²SCAN+rVV10 with spin–orbit coupling": -4.64}, "static_screening_length_in_r²SCAN+rVV10_Å": 116.7, "carriers_trapped_by_the_perfect_sheet": {"about": "In the same cells and methods, the sheet with no defect was searched for a pair of holes or of electrons that traps itself, from joined atoms and broken bonds, and in HSE06 for a single carrier, from a few distortions. A positive depth means that they are lower trapped than in the band, and a negative one that the state is metastable. No barrier to trapping was calculated, and none of this was checked against a measurement.", "states": [{"carriers": "two electrons", "structure_in_HSE06": "Of the host's atoms, these have drawn together: Se–Sn from 3.37 to 2.87 Å, Se–Sn from 3.37 to 2.95 Å and Sn–Sn from 4.20 to 3.13 Å. Of the host's atoms, these have drawn apart: Se–Sn from 2.82 to 3.43 Å (×2). The sheet bends by 0.4 Å across the cell.", "transition": "(0/-2)", "below_the_conduction_band_eV": {"HSE06": -0.22, "screened hybrid": 0.1, "r²SCAN+rVV10": -0.31}}]}, "formation_energy_eV_per_formula_unit": {"HSE06": -0.79, "r²SCAN+rVV10": -0.65, "rev-vdW-DF2": -0.69}}, "formation_energy_when_neutral_eV": {"from solid Se (P3_121)": {"HSE06": 4.05, "r²SCAN+rVV10": 4.05, "rev-vdW-DF2": 3.64}, "Sn-rich": {"HSE06": 2.47, "r²SCAN+rVV10": 2.74, "rev-vdW-DF2": 2.27}, "Se-rich": {"HSE06": 4.05, "r²SCAN+rVV10": 4.05, "rev-vdW-DF2": 3.64}}, "energy_to_part_it_into_its_two_neutral_defects_eV": {"HSE06": 0.28, "r²SCAN+rVV10": 0.29, "rev-vdW-DF2": 0.1}, "charge_with_the_Fermi_level_at_mid_gap": {"HSE06": "0", "screened hybrid": "0", "r²SCAN+rVV10": "0", "rev-vdW-DF2": "0"}, "charges_stable_within_the_gap": {"HSE06": [2, 1, 0, -2], "screened hybrid": [2, 1, 0, -2]}, "charge_transition_levels": [{"transition": "(+2/+1)", "from_the_vacuum_eV": {"HSE06": -4.35, "screened hybrid": -4.42, "r²SCAN+rVV10": -4.46, "rev-vdW-DF2": -4.48, "r²SCAN+rVV10 with spin–orbit coupling": -4.47}, "above_the_valence_band_eV": {"HSE06": 0.42, "screened hybrid": 0.66, "r²SCAN+rVV10": 0.2, "rev-vdW-DF2": 0.06, "r²SCAN+rVV10 with spin–orbit coupling": 0.17}, "below_the_conduction_band_eV": {"HSE06": 1.18, "screened hybrid": 1.53, "r²SCAN+rVV10": 1.19, "rev-vdW-DF2": 0.95, "r²SCAN+rVV10 with spin–orbit coupling": 1.13}}, {"transition": "(+1/0)", "from_the_vacuum_eV": {"HSE06": -4.27, "screened hybrid": -4.3, "r²SCAN+rVV10": -4.29, "rev-vdW-DF2": -4.34, "r²SCAN+rVV10 with spin–orbit coupling": -4.31}, "above_the_valence_band_eV": {"HSE06": 0.5, "screened hybrid": 0.78, "r²SCAN+rVV10": 0.36, "rev-vdW-DF2": 0.19, "r²SCAN+rVV10 with spin–orbit coupling": 0.33}, "below_the_conduction_band_eV": {"HSE06": 1.1, "screened hybrid": 1.41, "r²SCAN+rVV10": 1.03, "rev-vdW-DF2": 0.82, "r²SCAN+rVV10 with spin–orbit coupling": 0.97}}, {"transition": "(0/-1)", "from_the_vacuum_eV": {"HSE06": -3.56, "screened hybrid": -3.62, "r²SCAN+rVV10": -3.65, "rev-vdW-DF2": -3.71, "r²SCAN+rVV10 with spin–orbit coupling": -3.66}, "above_the_valence_band_eV": {"HSE06": 1.21, "screened hybrid": 1.46, "r²SCAN+rVV10": 1.0, "rev-vdW-DF2": 0.83, "r²SCAN+rVV10 with spin–orbit coupling": 0.98}, "below_the_conduction_band_eV": {"HSE06": 0.39, "screened hybrid": 0.73, "r²SCAN+rVV10": 0.38, "rev-vdW-DF2": 0.19, "r²SCAN+rVV10 with spin–orbit coupling": 0.32}, "notes_on_the_results": {"caution": ["In HSE06 the charge -1 is never the lowest (negative U)."]}}, {"transition": "(-1/-2)", "from_the_vacuum_eV": {"HSE06": -3.67, "screened hybrid": -3.71, "r²SCAN+rVV10": -3.67, "rev-vdW-DF2": -3.63, "r²SCAN+rVV10 with spin–orbit coupling": -3.69}, "above_the_valence_band_eV": {"HSE06": 1.1, "screened hybrid": 1.37, "r²SCAN+rVV10": 0.98, "rev-vdW-DF2": 0.9, "r²SCAN+rVV10 with spin–orbit coupling": 0.95}, "below_the_conduction_band_eV": {"HSE06": 0.5, "screened hybrid": 0.82, "r²SCAN+rVV10": 0.41, "rev-vdW-DF2": 0.11, "r²SCAN+rVV10 with spin–orbit coupling": 0.35}, "notes_on_the_results": {"caution": ["In HSE06 the charge -1 is never the lowest (negative U)."]}}, {"transition": "(0/-2)", "from_the_vacuum_eV": {"HSE06": -3.61, "screened hybrid": -3.67, "r²SCAN+rVV10": -3.66, "rev-vdW-DF2": -3.67, "r²SCAN+rVV10 with spin–orbit coupling": -3.68}, "above_the_valence_band_eV": {"HSE06": 1.16, "screened hybrid": 1.42, "r²SCAN+rVV10": 0.99, "rev-vdW-DF2": 0.87, "r²SCAN+rVV10 with spin–orbit coupling": 0.97}, "below_the_conduction_band_eV": {"HSE06": 0.44, "screened hybrid": 0.78, "r²SCAN+rVV10": 0.4, "rev-vdW-DF2": 0.15, "r²SCAN+rVV10 with spin–orbit coupling": 0.33}}], "agreement_of_the_methods": "HSE06, r²SCAN+rVV10 and rev-vdW-DF2 agree on the sign of the formation energy from the elements, and span 0.41 eV, or 10% of the largest. HSE06, screened hybrid, r²SCAN+rVV10 and rev-vdW-DF2 agree on its charge at mid-gap. From the vacuum, the 4 functionals' (+2/+1) levels span 0.13 eV, or 8% of HSE06's gap. From the vacuum, the 4 functionals' (+1/0) levels span 0.07 eV, or 4% of HSE06's gap. From the vacuum, the 4 functionals' (0/-1) levels span 0.15 eV, or 9% of HSE06's gap. From the vacuum, the 4 functionals' (-1/-2) levels span 0.08 eV, or 5% of HSE06's gap. From the vacuum, the 4 functionals' (0/-2) levels span 0.06 eV, or 4% of HSE06's gap.", "states": [{"charge": 2, "method": "HSE06", "net_spin_μB": 0, "structure": "One Se lies 0.96 Å inwards and 1.05 Å sideways from a site of Se, with 4 Sn at 2.76, 2.80 (×2) and 3.06 Å. A site of Se is empty, and around it Sn–Sn is 3.18, 3.33 and 3.49 Å, against 4.20 Å in the perfect sheet. A site of Se is empty, and around it Sn–Sn is 4.36, 4.74 and 5.10 Å, against 4.20 Å in the perfect sheet. Of the host's atoms, these have drawn together: Se–Sn from 3.37 to 2.77 Å, Se–Sn from 3.37 to 2.80 Å, Se–Sn from 3.37 to 2.88 Å, Se–Sn from 3.37 to 2.98 Å and Sn–Sn from 4.20 to 3.18 Å. Of the host's atoms, these have drawn apart: Se–Sn from 2.82 to 3.36 Å and Se–Sn from 2.82 to 3.66 Å. The sheet bends by 0.2 Å across the cell.", "Bader_charges_e": ["Se -0.93"], "one_electron_levels_in_the_gap_eV": {"HSE06": [], "r²SCAN+rVV10 with spin–orbit coupling": []}, "charge_correction_eV": 1.7, "nearest_atoms": ["Se 0.16 -0.36 -0.35", "Sn -0.67 2.03 0.88", "Sn -3.95 2.62 1.01", "Sn -0.03 -1.94 1.91", "Sn 2.23 0.54 -2.01", "Sn -2.36 0.88 -1.57", "Sn 4.31 2.88 1.54", "Sn -4.22 -1.65 1.36", "Sn 4.12 -1.64 1.41", "Sn 2.00 -4.02 -1.38", "Se 3.70 2.69 -1.09", "Sn -2.14 -4.10 -1.47", "Se -0.16 3.17 -1.51", "Se -2.09 -3.60 1.18", "Se -4.17 -1.28 -1.30", "Se 4.14 -1.26 -1.26", "Se 2.02 -3.59 1.29", "Se -6.25 0.88 1.06"], "next_states_found": [{"higher_by_eV": {"HSE06": 0.02}, "net_spin_μB": 0, "structure": "One Sn lies 0.55 Å inwards and 1.13 Å sideways from a site of Sn, with 2 Se at 2.70 and 2.85 Å and 2 Sn at 3.15 and 3.33 Å. One Sn lies 0.94 Å inwards and 0.59 Å sideways from a site of Se, with 3 Se at 2.74 (×2) and 2.75 Å and 1 Sn at 3.30 Å. From it, that site's other neighbours are 1 Sn at 3.40 Å. A site of Se is empty, and around it Sn–Sn is 3.58 Å, against 4.20 Å in the perfect sheet. A site of Sn is empty, and around it Se–Se is 4.07 Å, against 4.20 Å in the perfect sheet. Of the host's atoms, these have drawn together: Se–Sn from 3.37 to 2.78 Å, Se–Sn from 3.37 to 2.88 Å and Se–Sn from 3.37 to 2.91 Å. Of the host's atoms, these have drawn apart: Se–Sn from 2.82 to 3.27 Å and Se–Sn from 2.82 to 3.77 Å. The sheet bends by 0.4 Å across the cell."}]}, {"charge": 1, "method": "HSE06", "net_spin_μB": 1, "structure": "One Sn lies 0.44 Å inwards and 1.17 Å sideways from a site of Sn, with 2 Se at 2.72 and 2.84 Å and 2 Sn at 3.14 and 3.33 Å. One Se lies 0.80 Å inwards and 0.76 Å sideways from a site of Se, with 4 Sn at 2.73, 2.79, 2.84 and 3.01 Å. A site of Se is empty, and around it Sn–Sn is 3.17 Å, against 4.20 Å in the perfect sheet. A site of Se is empty, and around it Sn–Sn is 3.52 Å, against 4.20 Å in the perfect sheet. Of the host's atoms, these have drawn together: Se–Sn from 3.37 to 2.95 Å and Sn–Sn from 4.20 to 3.17 Å. The sheet bends by 0.3 Å across the cell.", "largest_moments_μB": ["Sn 0.41", "Sn 0.26"], "Bader_charges_e": ["Sn +0.52", "Se -0.90"], "one_electron_levels_in_the_gap_eV": {"HSE06": ["0.17: up, filled, 65% on Sn, 35% on Se", "0.96: down, empty, 77% on Sn, 23% on Se"], "r²SCAN+rVV10 with spin–orbit coupling": ["0.13: filled", "0.68: empty"]}, "charge_correction_eV": 0.41, "nearest_atoms": ["Sn 0.55 0.68 0.87", "Se -0.12 -1.76 -0.42", "Sn -2.48 -0.41 -1.04", "Sn -4.08 1.38 1.03", "Sn 3.79 1.49 0.98", "Se -0.14 1.94 -1.44", "Sn -0.15 -3.10 1.96", "Sn 2.21 -0.28 -1.62", "Sn 4.04 -2.75 1.35", "Sn -4.34 -2.80 1.36", "Se 1.94 4.12 1.00", "Sn 1.89 -5.15 -1.35", "Se -2.26 4.17 1.10", "Sn -2.18 -5.17 -1.35", "Se 4.01 -2.42 -1.31", "Se -4.27 -2.50 -1.32", "Se 1.92 -4.75 1.32", "Se -2.21 -4.76 1.32", "Se -6.37 -0.20 1.07", "Se 6.08 -0.22 1.05"], "next_states_found": [{"higher_by_eV": {"HSE06": 0.18}, "net_spin_μB": 1, "structure": "One Sn lies 0.81 Å inwards and 1.22 Å sideways from a site of Sn, with 1 Se at 2.65 Å and 3 Sn at 2.97, 3.04 and 3.26 Å. One Sn lies 0.64 Å inwards and 0.53 Å sideways from a site of Se, with 2 Se at 2.72 and 2.82 Å and 2 Sn at 2.97 and 3.28 Å. From it, that site's other neighbours are 1 Sn at 3.60 Å. One Se lies 0.40 Å inwards and 1.30 Å sideways from a site of Se, with 3 Sn at 2.72, 2.74 and 2.78 Å. From it, that site's other neighbours are 1 Sn at 4.36 Å. A site of Se is empty, and around it Sn–Sn is 4.45 Å, against 4.20 Å in the perfect sheet. A site of Sn is empty, and around it Se–Se is 4.11 Å, against 4.20 Å in the perfect sheet. Of the host's atoms, these have drawn together: Se–Sn from 3.37 to 2.76 Å, Se–Sn from 3.37 to 2.81 Å, Se–Sn from 3.37 to 2.88 Å and Se–Sn from 3.37 to 2.95 Å. Of the host's atoms, these have drawn apart: Se–Sn from 2.82 to 3.37 Å and Se–Sn from 2.82 to 3.59 Å. The sheet bends by 0.3 Å across the cell."}]}, {"charge": 0, "method": "HSE06", "net_spin_μB": 0, "structure": "One Sn lies 0.51 Å inwards and 1.24 Å sideways from a site of Sn, with 2 Se at 2.71 and 2.80 Å and 1 Sn at 3.14 Å. A site of Se is empty, and around it Sn–Sn is 3.15 Å, against 4.20 Å in the perfect sheet. A site of Se is empty, and around it Sn–Sn is 3.50 Å, against 4.20 Å in the perfect sheet. Of the host's atoms, these have drawn together: Sn–Sn from 4.20 to 3.15 Å. The sheet bends by 0.2 Å across the cell.", "Bader_charges_e": ["Sn +0.53"], "one_electron_levels_in_the_gap_eV": {"HSE06": ["0.40: filled, 75% on Sn, 25% on Se"], "r²SCAN+rVV10 with spin–orbit coupling": ["0.37 (×2): filled"]}, "nearest_atoms": ["Sn 0.46 0.13 0.79", "Sn -3.90 0.60 1.11", "Sn 3.69 0.99 0.97", "Sn -2.57 -0.88 -1.33", "Se -0.13 1.54 -1.44", "Se -0.10 -2.24 -0.59", "Sn 2.19 -0.76 -1.67", "Sn -4.30 -3.02 1.12", "Sn 4.03 -3.16 1.30", "Se 1.94 3.72 1.05", "Se -2.24 3.75 1.15", "Sn -0.12 -3.45 1.82", "Se 4.02 -2.86 -1.36", "Se -4.35 1.61 -1.38", "Se 6.05 -0.64 1.04", "Se -6.38 -0.73 1.04"], "next_states_found": [{"higher_by_eV": {"HSE06": 0.02}, "net_spin_μB": 0, "structure": "One Sn lies 0.48 Å inwards and 1.13 Å sideways from a site of Sn, with 2 Se at 2.70 and 2.81 Å and 1 Sn at 3.12 Å. One Se lies 0.72 Å inwards and 0.94 Å sideways from a site of Se, with 3 Sn at 2.70, 2.76 and 2.81 Å. From it, that site's other neighbours are 1 Sn at 3.17 Å. One Sn lies 0.55 Å inwards and 0.68 Å sideways from a site of Se, with 2 Se at 2.70 and 2.73 Å and 3 Sn at 3.02, 3.06 and 3.19 Å. A site of Se is empty, and around it Sn–Sn is 3.51 Å, against 4.20 Å in the perfect sheet. A site of Sn is empty. Of the host's atoms, these have drawn together: Se–Sn from 3.37 to 2.88 Å. Of the host's atoms, these have drawn apart: Se–Sn from 2.82 to 3.47 Å. The sheet bends by 0.5 Å across the cell."}, {"higher_by_eV": {"HSE06": 0.1}, "net_spin_μB": 0, "structure": "One Sn lies 0.83 Å inwards and 1.36 Å sideways from a site of Se, with 1 Se at 2.67 Å and 3 Sn at 2.91 and 2.96 (×2) Å. One Sn lies 0.72 Å inwards and 0.62 Å sideways from a site of Se, with 2 Se at 2.74 and 2.85 Å and 2 Sn at 2.95 and 3.20 Å. From it, that site's other neighbours are 1 Sn at 3.64 Å. One Se lies 0.36 Å inwards and 1.33 Å sideways from a site of Se, with 3 Sn at 2.74 (×2) and 2.79 Å. From it, that site's other neighbours are 1 Sn at 4.39 Å. A site of Sn is empty. A site of Sn is empty, and around it Se–Se is 4.00 Å, against 4.20 Å in the perfect sheet. Of the host's atoms, these have drawn together: Se–Sn from 3.37 to 2.76 Å, Se–Sn from 3.37 to 2.78 Å, Se–Sn from 3.37 to 2.80 Å, Se–Sn from 3.37 to 2.87 Å and Se–Sn from 3.37 to 2.96 Å, among others. Of the host's atoms, these have drawn apart: Se–Sn from 2.82 to 3.39 Å, Se–Sn from 2.82 to 3.65 Å and Se–Sn from 2.82 to 3.73 Å. The sheet bends by 0.2 Å across the cell."}]}, {"charge": -1, "method": "HSE06", "net_spin_μB": 1, "structure": "One Sn lies 0.08 Å outwards and 1.26 Å sideways from a site of Se, with 1 Se at 2.75 Å and 3 Sn at 3.09, 3.14 and 3.33 Å. One Sn lies 0.20 Å inwards and 1.07 Å sideways from a site of Sn, with 2 Se at 2.71 and 2.81 Å and 1 Sn at 3.25 Å. A site of Sn is empty. A site of Se is empty. The sheet bends by 0.3 Å across the cell.", "largest_moments_μB": ["Sn 0.28", "Sn 0.26", "Sn 0.07"], "Bader_charges_e": ["Sn +0.20", "Sn +0.56"], "one_electron_levels_in_the_gap_eV": {"HSE06": ["0.24: up, filled, 72% on Sn, 28% on Se", "0.49: up, filled, 70% on Sn, 30% on Se", "0.07: down, filled, 77% on Sn, 23% on Se", "0.28: down, filled, 73% on Sn, 27% on Se", "1.15: down, empty, 73% on Sn, 27% on Se"], "r²SCAN+rVV10 with spin–orbit coupling": ["0.04: filled", "0.23: filled", "0.27: filled", "0.43: filled", "0.90: empty"]}, "charge_correction_eV": 0.48, "nearest_atoms": ["Sn -1.55 -0.04 1.22", "Sn 3.09 0.28 1.14", "Se -0.61 1.33 -0.97", "Sn -4.49 1.06 1.23", "Se 3.59 1.47 -1.24", "Sn 1.78 -1.12 -1.48", "Sn -2.51 -1.09 -1.52", "Se 5.68 -0.80 1.05", "Sn 3.53 -3.15 0.95", "Sn -4.63 -3.24 1.21", "Sn -0.57 -3.22 0.97", "Se 5.74 3.72 1.30", "Se 1.56 3.73 1.36", "Se -2.66 3.76 1.23", "Sn 1.44 3.24 -1.26", "Se -4.69 1.58 -1.36", "Se -4.69 -2.96 -1.43", "Sn 5.68 3.39 -1.35", "Sn 7.77 1.13 1.34", "Sn -2.51 3.32 -1.43", "Se -6.73 -0.70 1.13", "Sn 5.85 -1.12 -1.62"], "next_states_found": [{"higher_by_eV": {"HSE06": 0.11}, "net_spin_μB": 1, "structure": "One Sn lies 1.18 Å sideways from a site of Se, with 1 Se at 2.70 Å and 2 Sn at 3.01 and 3.25 Å. One Sn lies 1.18 Å sideways from a site of Se, with 1 Se at 2.70 Å and 2 Sn at 3.01 and 3.25 Å. Around a taken site of Se, Sn–Sn has closed from 4.20 to 3.43 Å. A site of Sn is empty, and around it Se–Se is 3.97 Å, against 3.95 Å in the perfect sheet. Around a taken site of Se, Sn–Sn has closed from 4.20 to 3.43 Å. A site of Sn is empty, and around it Se–Se is 3.97 Å, against 3.95 Å in the perfect sheet. The sheet bends by 0.4 Å across the cell."}, {"higher_by_eV": {"HSE06": 0.2}, "net_spin_μB": 1, "structure": "One Sn lies 0.71 Å inwards and 1.12 Å sideways from a site of Sn, with 2 Se at 2.67 and 2.88 Å and 2 Sn at 3.11 and 3.31 Å. One Sn lies 0.21 Å inwards and 1.38 Å sideways from a site of Sn, with 1 Se at 2.74 Å and 2 Sn at 3.11 and 3.14 Å. From it, that site's other neighbours are 1 Se at 3.41 Å. A site of Se is empty, and around it Sn–Sn is 3.16 Å, against 4.20 Å in the perfect sheet. A site of Se is empty. Of the host's atoms, these have drawn together: Se–Sn from 3.37 to 2.97 Å and Sn–Sn from 4.20 to 3.16 Å. The sheet bends by 0.2 Å across the cell."}]}, {"charge": -2, "method": "HSE06", "net_spin_μB": 0, "structure": "One Sn lies 0.93 Å sideways from a site of Se, with 1 Se at 2.76 Å and 2 Sn at 2.90 and 3.13 Å. One Sn lies 0.94 Å sideways from a site of Se, with 1 Se at 2.76 Å and 2 Sn at 2.89 and 3.14 Å. Around a taken site of Se, Sn–Sn has closed from 4.20 to 3.56 Å. A site of Sn is empty, and around it Se–Se is 3.98 Å, against 3.95 Å in the perfect sheet. Around a taken site of Se, Sn–Sn has closed from 4.20 to 3.58 Å. A site of Sn is empty, and around it Se–Se is 3.99 Å, against 3.95 Å in the perfect sheet. The sheet bends by 0.5 Å across the cell.", "Bader_charges_e": ["Sn +0.28", "Sn +0.29"], "one_electron_levels_in_the_gap_eV": {"HSE06": ["0.24: filled, 72% on Sn, 28% on Se", "1.49: empty, 71% on Sn, 29% on Se"], "r²SCAN+rVV10 with spin–orbit coupling": ["0.21 (×2): filled", "1.21 (×2): empty"]}, "charge_correction_eV": 1.82, "nearest_atoms": ["Sn 2.78 -0.63 1.15", "Sn -2.78 -0.61 1.16", "Se 3.95 0.80 -0.90", "Se -3.94 0.80 -0.90", "Sn 0.00 -0.03 0.61", "Sn -2.13 -1.68 -1.72", "Sn 2.14 -1.69 -1.73", "Se 6.37 -1.54 1.23", "Se -6.37 -1.54 1.23", "Sn -4.07 -3.76 1.09", "Sn 4.08 -3.76 1.08", "Sn 0.01 -3.72 0.83", "Se 6.23 3.20 1.50", "Se -6.22 3.20 1.50", "Se 2.03 3.26 1.19", "Se -2.02 3.27 1.19", "Sn 6.10 2.68 -1.10", "Sn -6.10 2.69 -1.10", "Sn 8.31 0.42 1.52", "Sn -8.31 0.42 1.53"], "next_states_found": [{"higher_by_eV": {"HSE06": 0.23}, "net_spin_μB": 0, "structure": "One Sn lies 0.06 Å outwards and 1.28 Å sideways from a site of Se, with 1 Se at 2.76 Å and 3 Sn at 3.04 (×2) and 3.16 Å. One Sn lies 0.25 Å inwards and 1.24 Å sideways from a site of Sn, with 2 Se at 2.73 and 2.84 Å and 1 Sn at 3.18 Å. A site of Sn is empty. A site of Se is empty. The sheet bends by 0.3 Å across the cell."}]}], "lowest_neutral_shapes_of_the_search": [{"method": "r²SCAN+rVV10, roughly, in the small cell", "above_the_lowest_eV": 0.0, "net_spin_μB": 0, "structure": "One Sn lies 0.76 Å inwards and 1.38 Å sideways from a site of Se, with 1 Se at 2.66 Å and 3 Sn at 2.90 and 2.96 (×2) Å. One Sn lies 0.64 Å inwards and 0.52 Å sideways from a site of Se, with 2 Se at 2.73 and 2.79 Å and 2 Sn at 2.95 and 3.33 Å. From it, that site's other neighbours are 1 Sn at 3.37 Å. One Se lies 0.30 Å inwards and 1.26 Å sideways from a site of Se, with 3 Sn at 2.70, 2.73 and 2.81 Å. From it, that site's other neighbours are 1 Sn at 3.99 Å. A site of Sn is empty. A site of Sn is empty, and around it Se–Se is 3.73 Å, against 4.17 Å in the perfect sheet. Of the host's atoms, these have drawn together: Se–Sn from 3.36 to 2.77 Å, Se–Sn from 3.36 to 2.78 Å (×3), Se–Sn from 3.36 to 2.84 Å, Se–Sn from 3.36 to 2.85 Å and Se–Sn from 3.36 to 2.86 Å, among others. Of the host's atoms, these have drawn apart: Se–Sn from 2.81 to 3.31 Å (×2), Se–Sn from 2.81 to 3.35 Å, Se–Sn from 2.81 to 3.38 Å, Se–Sn from 2.81 to 3.46 Å and Se–Sn from 2.81 to 3.47 Å, among others."}, {"method": "r²SCAN+rVV10, roughly, in the small cell", "above_the_lowest_eV": 0.08, "net_spin_μB": 0, "structure": "One Sn lies 0.52 Å inwards and 1.19 Å sideways from a site of Sn, with 2 Se at 2.72 and 2.81 Å and 2 Sn at 3.14 and 3.32 Å. A site of Se is empty, and around it Sn–Sn is 3.12 Å, against 4.23 Å in the perfect sheet. A site of Se is empty, and around it Sn–Sn is 3.51 Å, against 4.23 Å in the perfect sheet. Of the host's atoms, these have drawn together: Sn–Sn from 4.23 to 3.12 Å. The sheet bends by 0.2 Å across the cell."}, {"method": "r²SCAN+rVV10, roughly, in the small cell", "above_the_lowest_eV": 0.09, "net_spin_μB": 0, "structure": "One Sn lies 0.61 Å inwards and 1.16 Å sideways from a site of Sn, with 2 Se at 2.70 and 2.82 Å and 2 Sn at 3.09 and 3.30 Å. One Sn lies 0.46 Å inwards and 0.59 Å sideways from a site of Se, with 2 Se at 2.77 and 2.84 Å and 4 Sn at 3.02, 3.04, 3.15 and 3.30 Å. A site of Se is empty, and around it Sn–Sn is 3.61 Å, against 4.23 Å in the perfect sheet. A site of Sn is empty, and around it Se–Se is 3.97 Å, against 4.17 Å in the perfect sheet. Of the host's atoms, these have drawn together: Se–Sn from 3.36 to 2.93 Å. Of the host's atoms, these have drawn apart: Se–Sn from 2.81 to 3.27 Å. The sheet bends by 0.3 Å across the cell."}, {"method": "r²SCAN+rVV10, roughly, in the small cell", "above_the_lowest_eV": 0.17, "net_spin_μB": 0, "structure": "One Sn lies 0.78 Å inwards and 1.03 Å sideways from a site of Sn, with 1 Se at 2.68 Å and 3 Sn at 2.94, 3.08 and 3.32 Å. One Sn lies 0.14 Å outwards and 1.02 Å sideways from a site of Se, with 1 Se at 2.72 Å and 2 Sn at 2.94 and 3.28 Å. A site of Se is empty, and around it Sn–Sn is 4.50 Å, against 4.23 Å in the perfect sheet. A site of Sn is empty, and around it Se–Se is 3.81 Å, against 3.90 Å in the perfect sheet. Of the host's atoms, these have drawn together: Se–Sn from 3.36 to 2.86 Å and Se–Sn from 3.36 to 2.92 Å. The sheet bends by 0.2 Å across the cell."}], "run_times": ["r²SCAN+rVV10 single point in our DFT code (48 atoms): 23 s on 4 vCPUs (AMD EPYC).", "r²SCAN+rVV10 rough relaxations of the search, up to eight in turn, in our DFT code, 20 runs (46 atoms): 139 to 1,858 s each on 4 vCPUs (AMD EPYC, Intel Xeon).", "relaxations with a learned potential, and not DFT (46 atoms): 37 s on one shared H100.", "relaxations with the learned potential PET-MAD, and not DFT (46 atoms): 82 s on 16 vCPUs (Intel Xeon).", "r²SCAN+rVV10 single point in our DFT code, 7 runs (98 to 100 atoms): 43 to 425 s each on 16 vCPUs (AMD EPYC, Intel Xeon).", "r²SCAN+rVV10 relaxation in our DFT code, 17 runs (98 atoms): 110 to 814 s each on 16 vCPUs (AMD EPYC, AMD EPYC 9755, Intel Xeon, Intel Xeon 6975P-C, Intel Xeon Platinum 8488C).", "HSE06 single point in our DFT code (100 atoms): 12 s on one H200.", "HSE06 relaxation in our DFT code, 22 runs (98 atoms): 174 to 2,549 s each on 16 vCPUs (AMD EPYC, AMD EPYC 9755, Intel Xeon).", "r²SCAN+rVV10 search for a lower electronic state in our DFT code, 8 runs (98 atoms): 123 to 462 s each on 16 vCPUs (AMD EPYC, Intel Xeon).", "HSE06 search for a lower electronic state in our DFT code, in which at least one calculation stopped for want of memory (98 atoms): 1,463 s on 16 vCPUs (AMD EPYC).", "HSE06 search for a lower electronic state in our DFT code (98 atoms): 723 s on 60 vCPUs (Intel Xeon).", "HSE06 search for a lower electronic state in our DFT code, 7 runs (98 atoms): 691 to 1,995 s each on 32 vCPUs (AMD EPYC, AMD EPYC 9755, Intel Xeon).", "screened hybrid single point in our DFT code (100 atoms): 36 s on one H200.", "screened hybrid single point with a search for a lower electronic state in our DFT code, 5 runs (98 atoms): 44 to 104 s each on one H100.", "rev-vdW-DF2 single point in our DFT code (100 atoms): 33 s on 16 vCPUs (AMD EPYC).", "rev-vdW-DF2 relaxation with a search for a lower electronic state in our DFT code, 5 runs (98 atoms): 121 to 430 s each on 16 vCPUs (AMD EPYC, Intel Xeon).", "r²SCAN+rVV10 spin–orbit single point in our DFT code (100 atoms): 15 s on one H200.", "r²SCAN+rVV10 spin–orbit single point with a search for a lower electronic state in our DFT code, 5 runs (98 atoms): 12 to 39 s each on one H100."]}